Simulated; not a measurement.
{"formula": "Cd3BeS4", "space_group": "I-42m", "property": "Seebeck coefficient against doping and temperature", "of": {"carriers": "electrons"}, "method": {"name": "Boltzmann equation at a constant relaxation time, on HSE06's bands with spin–orbit coupling, as our own script fitted them to its levels and r²SCAN's", "program": "The DFT code and BoltzTraP2 26.3.1", "known_error": "In our only tests with gaps over 1 eV in r²SCAN, on three oxides and TiCoSb, whose gaps reach 2.2 eV, it fell short of all 14 measured coefficients, typically by a third."}, "notes": ["BoltzTraP2 interpolated the bands from 156 k-points that symmetry leaves distinct, and misses further points near the edges by about 1 meV.", "Each mass is that of one parabolic band with as many electrons and the same conductivity or Seebeck coefficient.", "The values without an axis are for grains of all orientations side by side.", "While one sign of carrier conducts, the coefficient depends on how the relaxation time changes with energy, and not on its length. The second set of values has scattering in proportion to the density of states, which in doped crystals missed measurements by more, nearly always falling short, and sometimes had the wrong sign.", "The highest power factor is sought among the dopings of 10¹⁷ to 10²¹ per cm³ that give the coefficient the carriers' own sign, and leave the Fermi level within 0.5 eV of the gap.", "Doping only moves the Fermi level in the static crystal's bands, which is crude at 10²¹ per cm³. Phonon drag and polarons are left out, and whether the crystal can be so doped or so heated isn't calculated.", "The remaining notes are on the crystal's structure and ground state.", "The gap in r²SCAN is typically 20 to 30% too narrow, by our tests."], "caution": "Some of these results are doubtful; see the notes after them.", "values": {"net_doping_per_cm3": [1e+18, 1e+19, 1e+20, 1e+21], "seebeck_coefficient_microvolt_per_K": {"300 K": [-296, -123, -32, null], "600 K": [-386, -198, -64, null], "900 K": [-441, -249, -93, null]}, "seebeck_coefficient_with_scattering_by_density_of_states_microvolt_per_K": {"300 K": [-246, -85, -14, null], "600 K": [-334, -150, -30, null], "900 K": [-385, -195, -48, null]}, "seebeck_coefficient_by_axis_microvolt_per_K": {"a": {"300 K": [-296, -123, -32, null], "600 K": [-386, -198, -64, null], "900 K": [-441, -249, -94, null]}, "c": {"300 K": [-296, -123, -32, null], "600 K": [-386, -198, -64, null], "900 K": [-441, -249, -93, null]}}, "conductivity_over_relaxation_time_1e18_per_ohm_m_s": {"300 K": [0.13, 1.2, 10, null], "600 K": [0.12, 1.2, 10, null], "900 K": [0.11, 1.1, 9.7, null]}, "conductivity_over_relaxation_time_by_axis_1e18_per_ohm_m_s": {"a": {"300 K": [0.13, 1.3, 10, null], "600 K": [0.12, 1.2, 10, null], "900 K": [0.12, 1.1, 10, null]}, "c": {"300 K": [0.12, 1.2, 9.7, null], "600 K": [0.12, 1.1, 9.5, null], "900 K": [0.11, 1.1, 9.3, null]}}, "fermi_level_above_the_conduction_band_bottom_eV": {"300 K": [-0.02, 0.07, 0.32, null], "600 K": [-0.1, 0.04, 0.31, null], "900 K": [-0.2, -0.01, 0.3, null]}, "conductivity_mass_in_electron_masses": {"300 K": [0.22, 0.23, 0.28, null], "600 K": [0.23, 0.24, 0.28, null], "900 K": [0.25, 0.25, 0.29, null]}, "seebeck_mass_in_electron_masses": {"300 K": [0.21, 0.22, 0.23, null], "600 K": [0.22, 0.22, 0.24, null], "900 K": [0.22, 0.22, 0.24, null]}, "highest_power_factor_over_relaxation_time_1e10_W_per_m_K2_s": {"300 K": 1.9, "600 K": 5.1, "900 K": 9.1}, "doping_at_that_power_factor_per_cm3": {"300 K": 9e+18, "600 K": 2e+19, "900 K": 5e+19}, "seebeck_coefficient_at_that_power_factor_microvolt_per_K": {"300 K": -130, "600 K": -136, "900 K": -137}, "gap_of_these_bands_eV": 2.68}, "structure": {"cell": {"a": 5.634, "c": 11.119}, "sites": [["Cd", "2a", 0, 0, 0], ["Cd", "4d", 0, 0.5, 0.25], ["Be", "2b", 0, 0, 0.5], ["S", "8i", 0.2186, 0.2186, 0.3887]], "relaxed_in": "r²SCAN", "starting_structure": "a calculated one from the Alexandria database"}, "ground_state": {"method": "r²SCAN", "program": "dft", "energy_above_hull_meV_per_atom": 32, "magnetic_order": "none"}, "notes_on_the_results": {"notes": ["The bands are r²SCAN's, corrected by a fit to HSE06's own levels at 44 k-points. Near the edges the fit misses a point that is left out of it by about 2 meV, on average.", "The bands have a gap of 2.68 eV, against a gap of 2.13 eV in r²SCAN with spin–orbit coupling.", "Within 0.3 eV of their bottom, the conduction bands have minima at Γ (one valley).", "A null Seebeck coefficient at one doping is where the Fermi level would lie over 0.5 eV beyond the gap, which wasn't calculated."]}, "run_times": {"this_property": ["r²SCAN+SOC single point with band energies, 3 runs (8 atoms, 75 k-points): from 10 s (bands at 30 k-points) to 17 s (bands at 66 k-points) on 16 vCPUs (AMD EPYC), summing to 43 s.", "r²SCAN+SOC single point with band energies (8 atoms, 75 k-points, bands at 6 k-points): 15 s on 4 vCPUs (AMD EPYC).", "Gaussian-process model of a hybrid's correction to the bands, 3 runs: 2 s each on 4 vCPUs (AMD EPYC), summing to 6 s.", "HSE06+SOC single point with band energies, 2 runs (8 atoms, 3×3×3 k-mesh, light settings): 80 s (bands at 17 k-points) and 94 s (bands at 21 k-points) on 16 vCPUs (AMD EPYC).", "BoltzTraP2, band interpolation and Boltzmann transport (8 atoms, 12 bands, 156 irreducible k-points): 6 s on 4 vCPUs (AMD EPYC).", "BoltzTraP2, band interpolation and search for valleys (8 atoms, 12 bands, 156 irreducible k-points): 3 s on 4 vCPUs (AMD EPYC).", "Together these used 60 vCPU-minutes."]}}